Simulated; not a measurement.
{"formula": "Ni6Ga2B", "space_group": "Fm-3m", "property": "electric field gradients and quadrupole couplings", "method": {"name": "r²SCAN", "program": "our DFT code", "known_error": "In our tests on 74 crystals, 83 quadrupole couplings of various elements lay typically 10% from the measured ones, and within 25% four times in five, though small ones can be far off."}, "notes": ["The gradients are for atoms at rest. Vzz is the tensor's principal value of largest size. A coupling is the size of eQVzz/h, for the isotope's tabulated quadrupole moment Q (Stone, IAEA, INDC(NDS)-0833, 2021).", "The gradient at Ni is less sure than the known error says. In our repeats of gradients over 0.3 × 10²¹ V/m² that passed our other checks, our DFT code's and VASP's sizes differed by over a quarter at 17 of 48 sites of Ni and 12 of 44 of Ir, against 4% of all others."], "structure": {"cell": {"a": 7.282}, "sites": [["Ni", "24e", 0.2596, 0, 0], ["Ga", "8c", 0.25, 0.25, 0.25], ["B", "4a", 0, 0, 0]], "relaxed_in": "r²SCAN", "starting_structure": "a calculated one from the Alexandria database"}, "values": {"sites": {"Ni": {"Vzz_1e21_V_per_m2": -0.84, "asymmetry": 0.0, "Vzz_axis": "along ⟨100⟩ (towards a neighbouring B)", "isotope": "61Ni", "quadrupole_coupling_size_MHz": 3.31, "highest_NQR_line_MHz": 1.65}, "Ga": {"Vzz_1e21_V_per_m2": 0.0}, "B": {"Vzz_1e21_V_per_m2": 0.0}}}, "ground_state": {"method": "r²SCAN", "program": "our DFT code", "energy_above_hull_meV_per_atom": 21, "magnetic_order": "none"}, "notes_on_the_results": {"notes": ["Among the atoms of Ni, Vzz lies along 3 different directions.", "By Löwdin's projections, Ni's d orbitals hold 8.86 electrons, and dxy + dx²−y² − (dxz + dyz)/2 − dz² is +0.15, with z along the axis of Vzz. These counts move charge from anions to cations, so they compare only between sites with like neighbours, and to about 0.03 electron. A positive imbalance makes Vzz more positive, but uneven p orbitals, which aren't counted, often outweigh it."]}, "run_times": {"this_property": ["Our DFT code, r²SCAN single point with electric field gradients, 2 runs (9 atoms): 13 s (2,000 k-points) and 22 s (16×16×16 k-mesh) on 4 vCPUs (AMD EPYC).", "Our DFT code, r²SCAN single point (9 atoms, 1,024 k-points): 13 s on 4 vCPUs (AMD EPYC).", "Together these used 3.2 vCPU-minutes."]}}